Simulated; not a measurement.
{"material": "amorphous Y₀.₇Tb₀.₃O₁.₀₉N₀.₂₇ on 4H-SiC", "family": "amorphous insulators on GaN and silicon carbide", "design": {"channel": "4H-SiC", "host": "Y", "guest": "Tb", "share": 0.3, "nitrogen": 0.2}, "what": "one periodic stack of amorphous Y₀.₇Tb₀.₃O₁.₀₉N₀.₂₇ and 4H-SiC(0001), with two interfaces", "formula": "Tb12Y28C120H24N14O51Si120", "method": "Quenched from the melt with the learned potential PET-MAD, and partly relaxed in r²SCAN (our DFT code) with the channel's inner planes held. The barriers use this stack's line-up, HSE06 edges for the channel, and dielectric-dependent PBE0 edges for the vibrating glass. The channel is two mirrored halves, whose backs are capped with hydrogen and face each other across a gap.", "check_against_measurements": {"summary": "Barriers for holes were compared with 18 photoemission values from three groups, mostly of simple oxides on GaN. A change of insulator within one group's values was 0.63 eV off, against 1.03 eV for predicting no change, but among the metal oxides alone it was hardly better than predicting no change. Barriers for electrons failed the same check (1.6 eV off, no better than no change), and oxynitrides, the interface's own dipole and the other properties are unchecked.", "properties": {"barrier for holes": {"bar": "missed, with an error in a change of 0.63 eV, where 0.5 was allowed and predicting no change gives 1.03", "least_change_taken_as_resolved": "0.65 eV"}}, "failed": {"barrier for electrons": "an error in a change of 1.63 eV, against a bar of 0.50 and 1.60 for predicting no change"}}, "known_limit": "Against 12 measured cases on GaN and SiC, ten of this method's conduction edges were within about 0.8 eV, as often high as low. MgO's was about 3 eV too low, and that of an oxide of Al and Ti 1.5 eV too high. So a change in the barrier for electrons between insulators was no better than predicting none. Where our DFT code holds a lanthanide's 4f shell in the core, it uses pslibrary's PAW files with an added f projector. That projector was set by agreement with VASP, so a repeat in VASP isn't wholly independent.", "caveats": ["The learned potential treated Tb as Y. DFT has Tb with its 4f shell in the core, so the edges leave out any 4f levels.", "By our own rule, a cell is partly crystallised if its cations' strongest Bragg peak is over half a perfect crystal's. Glassy ones have 0.15 to 0.4 of it, and some lie between.", "The hybrid's gaps of these glasses can miss those of real films by about 2 eV either way. Silica's is 9.9 eV against a measured 8.9 (Afanas'ev and Stesmans, 2000), and MgO's barriers on GaN are 2.3 eV for holes and 0.1 for electrons, against a measured 1.2 and 2.8 (Supardan and colleagues, 2019)."], "quench_ps": 13.8, "partly_crystallised": false, "strongest_bragg_peak_of_the_cations": 0.402, "barriers_ev": {"electrons": 0.37, "holes": 0.333}, "r2scan_gap_at_one_k_point_ev": 1.047, "largest_force_left_ev_angstrom": 0.47, "structure_from_learned_potential": {"lattice_angstrom": [[9.228, 5.328, 0.0], [-9.228, 5.328, 0.0], [0.0, 0.0, 47.021]], "sites_fractional": [["Si", 0.0006, 0.5008, 0.5857], ["Si", 0.1704, 0.8314, 0.5829], ["Si", 0.0058, 0.0021, 0.5766], ["Si", 0.1753, 0.3352, 0.5828], ["Si", 0.3317, 0.6645, 0.5835], ["Si", 0.3342, 0.1606, 0.5853], ["Si", 0.5023, 0.5048, 0.5844], ["Si", 0.6645, 0.8326, 0.5819], ["Si", 0.5005, 0.0003, 0.5859], ["Si", 0.6695, 0.3355, 0.5764], ["Si", 0.8336, 0.676, 0.5829], ["Si", 0.8422, 0.1655, 0.5865], ["C", 0.1657, 0.664, 0.5695], ["C", 0.3367, 0.999, 0.5698], ["C", 0.1727, 0.1683, 0.5688], ["C", 0.3376, 0.5014, 0.5691], ["C", 0.4997, 0.8356, 0.5699], ["C", 0.5001, 0.3341, 0.5707], ["C", 0.6661, 0.6674, 0.569], ["C", 0.8347, 0.9991, 0.5691], ["C", 0.6717, 0.1671, 0.5717], ["C", 0.8349, 0.5057, 0.5702], ["C", 0.004, 0.8334, 0.5683], ["C", 0.0036, 0.3333, 0.5709], ["Si", 0.1667, 0.6658, 0.5298], ["Si", 0.3341, 0.9994, 0.5299], ["Si", 0.168, 0.1671, 0.5288], ["Si", 0.334, 0.5007, 0.5295], ["Si", 0.4989, 0.8336, 0.5298], ["Si", 0.4993, 0.3335, 0.5294], ["Si", 0.6658, 0.6664, 0.5292], ["Si", 0.8335, 0.0003, 0.5288], ["Si", 0.6676, 0.166, 0.5297], ["Si", 0.8342, 0.5016, 0.5291], ["Si", 0.0008, 0.8331, 0.5285], ["Si", 0.0009, 0.3336, 0.5304], ["C", 0.1667, 0.5, 0.516], ["C", 0.3333, 0.8333, 0.516], ["C", 0.1667, 1.0, 0.516], ["C", 0.3333, 0.3333, 0.516], ["C", 0.5, 0.6667, 0.516], ["C", 0.5, 0.1667, 0.516], ["C", 0.6667, 0.5, 0.516], ["C", 0.8333, 0.8333, 0.516], ["C", 0.6667, 1.0, 0.516], ["C", 0.8333, 0.3333, 0.516], ["C", 0.0, 0.6667, 0.516], ["C", 0.0, 0.1667, 0.516], ["Si", 0.1667, 0.5, 0.4757], ["Si", 0.3333, 0.8333, 0.4757], ["Si", 0.1667, 1.0, 0.4757], ["Si", 0.3333, 0.3333, 0.4757], ["Si", 0.5, 0.6667, 0.4757], ["Si", 0.5, 0.1667, 0.4757], ["Si", 0.6667, 0.5, 0.4757], ["Si", 0.8333, 0.8333, 0.4757], ["Si", 0.6667, 1.0, 0.4757], ["Si", 0.8333, 0.3333, 0.4757], ["Si", 0.0, 0.6667, 0.4757], ["Si", 0.0, 0.1667, 0.4757], ["C", 0.1667, 0.6667, 0.4623], ["C", 0.3333, 0.0, 0.4623], ["C", 0.1667, 0.1667, 0.4623], ["C", 0.3333, 0.5, 0.4623], ["C", 0.5, 0.8333, 0.4623], ["C", 0.5, 0.3333, 0.4623], ["C", 0.6667, 0.6667, 0.4623], ["C", 0.8333, 0.0, 0.4623], ["C", 0.6667, 0.1667, 0.4623], ["C", 0.8333, 0.5, 0.4623], ["C", 0.0, 0.8333, 0.4623], ["C", 0.0, 0.3333, 0.4623], ["Si", 0.1667, 0.6667, 0.4222], ["Si", 0.3333, 0.0, 0.4222], ["Si", 0.1667, 0.1667, 0.4222], ["Si", 0.3333, 0.5, 0.4222], ["Si", 0.5, 0.8333, 0.4222], ["Si", 0.5, 0.3333, 0.4222], ["Si", 0.6667, 0.6667, 0.4222], ["Si", 0.8333, 0.0, 0.4222], ["Si", 0.6667, 0.1667, 0.4222], ["Si", 0.8333, 0.5, 0.4222], ["Si", 0.0, 0.8333, 0.4222], ["Si", 0.0, 0.3333, 0.4222], ["C", 1.0, 0.5, 0.4089], ["C", 0.1667, 0.8333, 0.4089], ["C", 0.0, 0.0, 0.4089], ["C", 0.1667, 0.3333, 0.4089], ["C", 0.3333, 0.6667, 0.4089], ["C", 0.3333, 0.1667, 0.4089], ["C", 0.5, 0.5, 0.4089], ["C", 0.6667, 0.8333, 0.4089], ["C", 0.5, 1.0, 0.4089], ["C", 0.6667, 0.3333, 0.4089], ["C", 0.8333, 0.6667, 0.4089], ["C", 0.8333, 0.1667, 0.4089], ["Si", 1.0, 0.5, 0.3686], ["Si", 0.1667, 0.8333, 0.3686], ["Si", 0.0, 0.0, 0.3686], ["Si", 0.1667, 0.3333, 0.3686], ["Si", 0.3333, 0.6667, 0.3686], ["Si", 0.3333, 0.1667, 0.3686], ["Si", 0.5, 0.5, 0.3686], ["Si", 0.6667, 0.8333, 0.3686], ["Si", 0.5, 1.0, 0.3686], ["Si", 0.6667, 0.3333, 0.3686], ["Si", 0.8333, 0.6667, 0.3686], ["Si", 0.8333, 0.1667, 0.3686], ["C", 0.1667, 0.6667, 0.3552], ["C", 0.3333, 0.0, 0.3552], ["C", 0.1667, 0.1667, 0.3552], ["C", 0.3333, 0.5, 0.3552], ["C", 0.5, 0.8333, 0.3552], ["C", 0.5, 0.3333, 0.3552], ["C", 0.6667, 0.6667, 0.3552], ["C", 0.8333, 0.0, 0.3552], ["C", 0.6667, 0.1667, 0.3552], ["C", 0.8333, 0.5, 0.3552], ["C", 0.0, 0.8333, 0.3552], ["C", 0.0, 0.3333, 0.3552], ["H", 0.1667, 0.6667, 0.3324], ["H", 0.3333, 0.0, 0.3324], ["H", 0.1667, 0.1667, 0.3324], ["H", 0.3333, 0.5, 0.3324], ["H", 0.5, 0.8333, 0.3324], ["H", 0.5, 0.3333, 0.3324], ["H", 0.6667, 0.6667, 0.3324], ["H", 0.8333, 0.0, 0.3324], ["H", 0.6667, 0.1667, 0.3324], ["H", 0.8333, 0.5, 0.3324], ["H", 0.0, 0.8333, 0.3324], ["H", 0.0, 0.3333, 0.3324], ["Si", 0.9949, 0.5025, 0.9984], ["Si", 0.1633, 0.8356, 0.008], ["Si", 0.0034, 0.0063, 0.9992], ["Si", 0.1647, 0.3358, 0.9994], ["Si", 0.3296, 0.6702, 0.9962], ["Si", 0.3296, 0.1714, 0.9983], ["Si", 0.4943, 0.5026, 0.9999], ["Si", 0.6625, 0.8339, 0.0012], ["Si", 0.5007, 0.0041, 0.999], ["Si", 0.6651, 0.3427, 0.996], ["Si", 0.8301, 0.6735, 0.0006], ["Si", 0.83, 0.1696, 0.0012], ["C", 0.1633, 0.6671, 0.0124], ["C", 0.3321, 0.0039, 0.0123], ["C", 0.1671, 0.1713, 0.0135], ["C", 0.3294, 0.5048, 0.0128], ["C", 0.4954, 0.8354, 0.0127], ["C", 0.4977, 0.3356, 0.012], ["C", 0.6625, 0.6677, 0.014], ["C", 0.8323, 0.0018, 0.0134], ["C", 0.6633, 0.1731, 0.0126], ["C", 0.8313, 0.5045, 0.0122], ["C", 0.9979, 0.8373, 0.0144], ["C", 0.9983, 0.3382, 0.0128], ["Si", 0.1662, 0.6654, 0.0538], ["Si", 0.3341, 0.0017, 0.0539], ["Si", 0.1672, 0.1683, 0.0533], ["Si", 0.3329, 0.5011, 0.0529], ["Si", 0.4992, 0.8334, 0.0531], ["Si", 0.4998, 0.3338, 0.0527], ["Si", 0.6654, 0.6662, 0.0538], ["Si", 0.8333, 0.0005, 0.0534], ["Si", 0.666, 0.1682, 0.053], ["Si", 0.8323, 0.4996, 0.0529], ["Si", 0.999, 0.8339, 0.0546], ["Si", 0.9998, 0.3343, 0.0532], ["C", 0.1667, 0.5, 0.0668], ["C", 0.3333, 0.8333, 0.0668], ["C", 0.1667, 1.0, 0.0668], ["C", 0.3333, 0.3333, 0.0668], ["C", 0.5, 0.6667, 0.0668], ["C", 0.5, 0.1667, 0.0668], ["C", 0.6667, 0.5, 0.0668], ["C", 0.8333, 0.8333, 0.0668], ["C", 0.6667, 1.0, 0.0668], ["C", 0.8333, 0.3333, 0.0668], ["C", 0.0, 0.6667, 0.0668], ["C", 0.0, 0.1667, 0.0668], ["Si", 0.1667, 0.5, 0.1071], ["Si", 0.3333, 0.8333, 0.1071], ["Si", 0.1667, 1.0, 0.1071], ["Si", 0.3333, 0.3333, 0.1071], ["Si", 0.5, 0.6667, 0.1071], ["Si", 0.5, 0.1667, 0.1071], ["Si", 0.6667, 0.5, 0.1071], ["Si", 0.8333, 0.8333, 0.1071], ["Si", 0.6667, 1.0, 0.1071], ["Si", 0.8333, 0.3333, 0.1071], ["Si", 0.0, 0.6667, 0.1071], ["Si", 0.0, 0.1667, 0.1071], ["C", 0.1667, 0.6667, 0.1205], ["C", 0.3333, 0.0, 0.1205], ["C", 0.1667, 0.1667, 0.1205], ["C", 0.3333, 0.5, 0.1205], ["C", 0.5, 0.8333, 0.1205], ["C", 0.5, 0.3333, 0.1205], ["C", 0.6667, 0.6667, 0.1205], ["C", 0.8333, 0.0, 0.1205], ["C", 0.6667, 0.1667, 0.1205], ["C", 0.8333, 0.5, 0.1205], ["C", 0.0, 0.8333, 0.1205], ["C", 0.0, 0.3333, 0.1205], ["Si", 0.1667, 0.6667, 0.1607], ["Si", 0.3333, 0.0, 0.1607], ["Si", 0.1667, 0.1667, 0.1607], ["Si", 0.3333, 0.5, 0.1607], ["Si", 0.5, 0.8333, 0.1607], ["Si", 0.5, 0.3333, 0.1607], ["Si", 0.6667, 0.6667, 0.1607], ["Si", 0.8333, 0.0, 0.1607], ["Si", 0.6667, 0.1667, 0.1607], ["Si", 0.8333, 0.5, 0.1607], ["Si", 0.0, 0.8333, 0.1607], ["Si", 0.0, 0.3333, 0.1607], ["C", 1.0, 0.5, 0.1739], ["C", 0.1667, 0.8333, 0.1739], ["C", 0.0, 0.0, 0.1739], ["C", 0.1667, 0.3333, 0.1739], ["C", 0.3333, 0.6667, 0.1739], ["C", 0.3333, 0.1667, 0.1739], ["C", 0.5, 0.5, 0.1739], ["C", 0.6667, 0.8333, 0.1739], ["C", 0.5, 1.0, 0.1739], ["C", 0.6667, 0.3333, 0.1739], ["C", 0.8333, 0.6667, 0.1739], ["C", 0.8333, 0.1667, 0.1739], ["Si", 1.0, 0.5, 0.2142], ["Si", 0.1667, 0.8333, 0.2142], ["Si", 0.0, 0.0, 0.2142], ["Si", 0.1667, 0.3333, 0.2142], ["Si", 0.3333, 0.6667, 0.2142], ["Si", 0.3333, 0.1667, 0.2142], ["Si", 0.5, 0.5, 0.2142], ["Si", 0.6667, 0.8333, 0.2142], ["Si", 0.5, 1.0, 0.2142], ["Si", 0.6667, 0.3333, 0.2142], ["Si", 0.8333, 0.6667, 0.2142], ["Si", 0.8333, 0.1667, 0.2142], ["C", 0.1667, 0.6667, 0.2276], ["C", 0.3333, 0.0, 0.2276], ["C", 0.1667, 0.1667, 0.2276], ["C", 0.3333, 0.5, 0.2276], ["C", 0.5, 0.8333, 0.2276], ["C", 0.5, 0.3333, 0.2276], ["C", 0.6667, 0.6667, 0.2276], ["C", 0.8333, 0.0, 0.2276], ["C", 0.6667, 0.1667, 0.2276], ["C", 0.8333, 0.5, 0.2276], ["C", 0.0, 0.8333, 0.2276], ["C", 0.0, 0.3333, 0.2276], ["H", 0.1667, 0.6667, 0.2504], ["H", 0.3333, 0.0, 0.2504], ["H", 0.1667, 0.1667, 0.2504], ["H", 0.3333, 0.5, 0.2504], ["H", 0.5, 0.8333, 0.2504], ["H", 0.5, 0.3333, 0.2504], ["H", 0.6667, 0.6667, 0.2504], ["H", 0.8333, 0.0, 0.2504], ["H", 0.6667, 0.1667, 0.2504], ["H", 0.8333, 0.5, 0.2504], ["H", 0.0, 0.8333, 0.2504], ["H", 0.0, 0.3333, 0.2504], ["N", 0.4202, 0.7551, 0.8055], ["O", 0.0968, 0.0753, 0.7897], ["Tb", 0.571, 0.9711, 0.784], ["Y", 0.8904, 0.9484, 0.638], ["O", 0.3162, 0.9031, 0.8533], ["Tb", 0.4834, 0.1196, 0.8664], ["O", 0.4858, 0.5039, 0.9651], ["O", 0.0395, 0.9004, 0.8405], ["N", 0.0654, 0.5872, 0.8517], ["O", 0.9784, 0.4949, 0.7307], ["O", 0.7213, 0.2352, 0.8631], ["Y", 0.1276, 0.4342, 0.7093], ["O", 0.0617, 0.2407, 0.732], ["N", 0.8505, 0.1434, 0.6221], ["Y", 0.6707, 0.077, 0.6581], ["O", 0.9956, 0.5106, 0.9627], ["O", 0.6688, 0.8345, 0.6164], ["N", 0.6423, 0.3485, 0.7456], ["O", 0.8077, 0.5702, 0.6783], ["O", 0.8736, 0.6306, 0.8908], ["Y", 0.5524, 0.3234, 0.7982], ["Tb", 0.8344, 0.9955, 0.943], ["O", 0.4796, 0.1553, 0.9113], ["Tb", 0.2466, 0.6759, 0.7699], ["Y", 0.6776, 0.1814, 0.9356], ["O", 0.2725, 0.4714, 0.841], ["N", 0.3905, 0.2129, 0.8366], ["O", 0.4547, 0.0951, 0.7852], ["Tb", 0.467, 0.1315, 0.7329], ["N", 0.3285, 0.5726, 0.736], ["Y", 0.2047, 0.2978, 0.7686], ["O", 0.6002, 0.5693, 0.9105], ["O", 0.5057, 0.5129, 0.6192], ["O", 0.8235, 0.1662, 0.9668], ["O", 0.8432, 0.7132, 0.6167], ["Y", 0.8331, 0.0996, 0.7173], ["Y", 0.1521, 0.1185, 0.7012], ["O", 0.3608, 0.1557, 0.6824], ["O", 0.1761, 0.8665, 0.916], ["Y", 0.7417, 0.7332, 0.879], ["Y", 0.5681, 0.6603, 0.809], ["O", 0.722, 0.8933, 0.8509], ["Tb", 0.5033, 0.6729, 0.9359], ["Tb", 0.7822, 0.3906, 0.7029], ["O", 0.9468, 0.9543, 0.725], ["N", 0.9017, 0.2842, 0.6836], ["Y", 0.2514, 0.279, 0.86], ["Y", 0.1557, 0.0532, 0.9292], ["Y", 0.3197, 0.6935, 0.853], ["Y", 0.0912, 0.7907, 0.873], ["Y", 0.8165, 0.099, 0.8796], ["Y", 0.8472, 0.5648, 0.9375], ["Y", 0.9304, 0.8342, 0.7626], ["Y", 0.5028, 0.7077, 0.6472], ["Tb", 0.1199, 0.4447, 0.9344], ["O", 0.4078, 0.8283, 0.6723], ["Y", 0.8021, 0.761, 0.6959], ["N", 0.3338, 0.1545, 0.6205], ["Tb", 0.8086, 0.4736, 0.8533], ["O", 0.2671, 0.2697, 0.9058], ["O", 0.5387, 0.6149, 0.6892], ["O", 0.0075, 0.1919, 0.848], ["O", 0.3282, 0.1692, 0.9634], ["O", 0.1226, 0.8073, 0.7767], ["O", 0.164, 0.8266, 0.6171], ["O", 0.8369, 0.6973, 0.9666], ["N", 0.014, 0.0027, 0.9641], ["O", 0.5002, 0.0095, 0.9643], ["O", 0.7391, 0.6723, 0.739], ["Tb", 0.4767, 0.7774, 0.7113], ["O", 0.6238, 0.1311, 0.7017], ["O", 0.3222, 0.2359, 0.7374], ["O", 0.091, 0.4305, 0.7844], ["N", 0.9827, 0.4991, 0.6209], ["O", 0.9097, 0.2666, 0.9139], ["O", 0.7688, 0.1324, 0.761], ["O", 0.656, 0.8263, 0.9663], ["O", 0.1922, 0.3166, 0.6756], ["O", 0.1614, 0.3337, 0.9648], ["Y", 0.0263, 0.3406, 0.6427], ["O", 0.7618, 0.8436, 0.7903], ["Y", 0.9171, 0.9874, 0.8227], ["Y", 0.0466, 0.4002, 0.8291], ["N", 0.7357, 0.9236, 0.6766], ["O", 0.3333, 0.6579, 0.6175], ["O", 0.4624, 0.4593, 0.7825], ["O", 0.1945, 0.3299, 0.6169], ["Y", 0.2354, 0.9831, 0.8093], ["Tb", 0.3693, 0.8645, 0.9287], ["Tb", 0.8561, 0.365, 0.767], ["O", 0.6801, 0.5845, 0.841], ["O", 0.6295, 0.9666, 0.913], ["O", 0.3501, 0.6799, 0.901], ["N", 0.6709, 0.3616, 0.9589], ["Y", 0.3023, 0.9789, 0.6505], ["O", 0.4421, 0.8935, 0.7464], ["Y", 0.4728, 0.3447, 0.9328], ["O", 0.5052, 0.007, 0.6206], ["Y", 0.9745, 0.6736, 0.6459], ["Y", 0.5179, 0.4881, 0.7346], ["Y", 0.3651, 0.3276, 0.6481], ["N", 0.3166, 0.6719, 0.9599], ["N", 0.0388, 0.9061, 0.667], ["O", 0.9119, 0.9566, 0.9018], ["O", 0.7863, 0.3899, 0.8093]]}, "structure_after_r2scan": {"lattice_angstrom": [[9.228, 5.328, 0.0], [-9.228, 5.328, 0.0], [0.0, 0.0, 47.021]], "sites_fractional": [["Si", 0.9993, 0.4972, 0.5859], ["Si", 0.1703, 0.8288, 0.5828], ["Si", 0.0047, 0.0004, 0.5737], ["Si", 0.1736, 0.3344, 0.5833], ["Si", 0.3312, 0.6626, 0.5837], ["Si", 0.3338, 0.1585, 0.5854], ["Si", 0.5005, 0.5009, 0.5845], ["Si", 0.6627, 0.8288, 0.582], ["Si", 0.4999, 0.9981, 0.5858], ["Si", 0.6691, 0.3335, 0.5771], ["Si", 0.8318, 0.6727, 0.5831], ["Si", 0.8405, 0.1621, 0.5867], ["C", 0.165, 0.6618, 0.5695], ["C", 0.3359, 0.997, 0.5699], ["C", 0.1718, 0.1672, 0.5691], ["C", 0.3364, 0.4992, 0.5692], ["C", 0.4994, 0.8337, 0.57], ["C", 0.4996, 0.3314, 0.5707], ["C", 0.6649, 0.6645, 0.5691], ["C", 0.8334, 0.9963, 0.5692], ["C", 0.671, 0.165, 0.5718], ["C", 0.8345, 0.5038, 0.5703], ["C", 0.0032, 0.8319, 0.5687], ["C", 0.0021, 0.3306, 0.571], ["Si", 0.1669, 0.6652, 0.5299], ["Si", 0.3343, 0.999, 0.53], ["Si", 0.1682, 0.1674, 0.5286], ["Si", 0.3338, 0.5006, 0.5297], ["Si", 0.4985, 0.8329, 0.53], ["Si", 0.4995, 0.3331, 0.5295], ["Si", 0.6652, 0.6655, 0.5294], ["Si", 0.833, 0.9998, 0.5286], ["Si", 0.6676, 0.1661, 0.5298], ["Si", 0.8337, 0.5011, 0.5293], ["Si", 0.0006, 0.8325, 0.5283], ["Si", 0.0007, 0.3334, 0.5306], ["C", 0.1667, 0.5, 0.516], ["C", 0.3333, 0.8333, 0.516], ["C", 0.1667, 1.0, 0.516], ["C", 0.3333, 0.3333, 0.516], ["C", 0.5, 0.6667, 0.516], ["C", 0.5, 0.1667, 0.516], ["C", 0.6667, 0.5, 0.516], ["C", 0.8333, 0.8333, 0.516], ["C", 0.6667, 1.0, 0.516], ["C", 0.8333, 0.3333, 0.516], ["C", 0.0, 0.6667, 0.516], ["C", 0.0, 0.1667, 0.516], ["Si", 0.1667, 0.5, 0.4757], ["Si", 0.3333, 0.8333, 0.4757], ["Si", 0.1667, 1.0, 0.4757], ["Si", 0.3333, 0.3333, 0.4757], ["Si", 0.5, 0.6667, 0.4757], ["Si", 0.5, 0.1667, 0.4757], ["Si", 0.6667, 0.5, 0.4757], ["Si", 0.8333, 0.8333, 0.4757], ["Si", 0.6667, 1.0, 0.4757], ["Si", 0.8333, 0.3333, 0.4757], ["Si", 0.0, 0.6667, 0.4757], ["Si", 0.0, 0.1667, 0.4757], ["C", 0.1667, 0.6667, 0.4623], ["C", 0.3333, 0.0, 0.4623], ["C", 0.1667, 0.1667, 0.4623], ["C", 0.3333, 0.5, 0.4623], ["C", 0.5, 0.8333, 0.4623], ["C", 0.5, 0.3333, 0.4623], ["C", 0.6667, 0.6667, 0.4623], ["C", 0.8333, 0.0, 0.4623], ["C", 0.6667, 0.1667, 0.4623], ["C", 0.8333, 0.5, 0.4623], ["C", 0.0, 0.8333, 0.4623], ["C", 0.0, 0.3333, 0.4623], ["Si", 0.1667, 0.6667, 0.4222], ["Si", 0.3333, 0.0, 0.4222], ["Si", 0.1667, 0.1667, 0.4222], ["Si", 0.3333, 0.5, 0.4222], ["Si", 0.5, 0.8333, 0.4222], ["Si", 0.5, 0.3333, 0.4222], ["Si", 0.6667, 0.6667, 0.4222], ["Si", 0.8333, 0.0, 0.4222], ["Si", 0.6667, 0.1667, 0.4222], ["Si", 0.8333, 0.5, 0.4222], ["Si", 0.0, 0.8333, 0.4222], ["Si", 0.0, 0.3333, 0.4222], ["C", 1.0, 0.5, 0.4089], ["C", 0.1667, 0.8333, 0.4089], ["C", 0.0, 0.0, 0.4089], ["C", 0.1667, 0.3333, 0.4089], ["C", 0.3333, 0.6667, 0.4089], ["C", 0.3333, 0.1667, 0.4089], ["C", 0.5, 0.5, 0.4089], ["C", 0.6667, 0.8333, 0.4089], ["C", 0.5, 1.0, 0.4089], ["C", 0.6667, 0.3333, 0.4089], ["C", 0.8333, 0.6667, 0.4089], ["C", 0.8333, 0.1667, 0.4089], ["Si", 1.0, 0.5, 0.3686], ["Si", 0.1667, 0.8333, 0.3686], ["Si", 0.0, 0.0, 0.3686], ["Si", 0.1667, 0.3333, 0.3686], ["Si", 0.3333, 0.6667, 0.3686], ["Si", 0.3333, 0.1667, 0.3686], ["Si", 0.5, 0.5, 0.3686], ["Si", 0.6667, 0.8333, 0.3686], ["Si", 0.5, 1.0, 0.3686], ["Si", 0.6667, 0.3333, 0.3686], ["Si", 0.8333, 0.6667, 0.3686], ["Si", 0.8333, 0.1667, 0.3686], ["C", 0.1667, 0.6667, 0.3552], ["C", 0.3333, 0.0, 0.3552], ["C", 0.1667, 0.1667, 0.3552], ["C", 0.3333, 0.5, 0.3552], ["C", 0.5, 0.8333, 0.3552], ["C", 0.5, 0.3333, 0.3552], ["C", 0.6667, 0.6667, 0.3552], ["C", 0.8333, 0.0, 0.3552], ["C", 0.6667, 0.1667, 0.3552], ["C", 0.8333, 0.5, 0.3552], ["C", 0.0, 0.8333, 0.3552], ["C", 0.0, 0.3333, 0.3552], ["H", 0.1667, 0.6667, 0.3324], ["H", 0.3333, 0.0, 0.3324], ["H", 0.1667, 0.1667, 0.3324], ["H", 0.3333, 0.5, 0.3324], ["H", 0.5, 0.8333, 0.3324], ["H", 0.5, 0.3333, 0.3324], ["H", 0.6667, 0.6667, 0.3324], ["H", 0.8333, 0.0, 0.3324], ["H", 0.6667, 0.1667, 0.3324], ["H", 0.8333, 0.5, 0.3324], ["H", 0.0, 0.8333, 0.3324], ["H", 0.0, 0.3333, 0.3324], ["Si", 0.9977, 0.4999, 0.9984], ["Si", 0.1639, 0.8336, 0.0078], ["Si", 0.0069, 0.0034, 0.9996], ["Si", 0.166, 0.3326, 0.9997], ["Si", 0.3329, 0.6664, 0.9968], ["Si", 0.3321, 0.171, 0.0002], ["Si", 0.4967, 0.5019, 0.9999], ["Si", 0.6667, 0.8359, 0.0004], ["Si", 0.4991, 0.9992, 0.9992], ["Si", 0.6658, 0.3383, 0.9955], ["Si", 0.8304, 0.6707, 0.0004], ["Si", 0.8288, 0.1667, 0.0011], ["C", 0.1656, 0.666, 0.0123], ["C", 0.3327, 0.0017, 0.013], ["C", 0.168, 0.1693, 0.0142], ["C", 0.3309, 0.5014, 0.0131], ["C", 0.4979, 0.8334, 0.0127], ["C", 0.5011, 0.3363, 0.0123], ["C", 0.6641, 0.668, 0.0136], ["C", 0.8353, 0.0014, 0.0133], ["C", 0.6622, 0.1695, 0.0125], ["C", 0.8325, 0.5017, 0.0117], ["C", 0.9979, 0.8335, 0.0146], ["C", 0.9987, 0.3351, 0.0127], ["Si", 0.1664, 0.6655, 0.0538], ["Si", 0.3338, 0.0008, 0.0541], ["Si", 0.1669, 0.1678, 0.0536], ["Si", 0.3333, 0.5005, 0.053], ["Si", 0.4998, 0.8329, 0.0529], ["Si", 0.5007, 0.3342, 0.0528], ["Si", 0.6656, 0.6664, 0.0534], ["Si", 0.8339, 0.0004, 0.0533], ["Si", 0.6656, 0.1676, 0.0528], ["Si", 0.8323, 0.4989, 0.0526], ["Si", 0.999, 0.8332, 0.0546], ["Si", 0.9996, 0.3337, 0.0531], ["C", 0.1667, 0.5, 0.0668], ["C", 0.3333, 0.8333, 0.0668], ["C", 0.1667, 1.0, 0.0668], ["C", 0.3333, 0.3333, 0.0668], ["C", 0.5, 0.6667, 0.0668], ["C", 0.5, 0.1667, 0.0668], ["C", 0.6667, 0.5, 0.0668], ["C", 0.8333, 0.8333, 0.0668], ["C", 0.6667, 1.0, 0.0668], ["C", 0.8333, 0.3333, 0.0668], ["C", 0.0, 0.6667, 0.0668], ["C", 0.0, 0.1667, 0.0668], ["Si", 0.1667, 0.5, 0.1071], ["Si", 0.3333, 0.8333, 0.1071], ["Si", 0.1667, 1.0, 0.1071], ["Si", 0.3333, 0.3333, 0.1071], ["Si", 0.5, 0.6667, 0.1071], ["Si", 0.5, 0.1667, 0.1071], ["Si", 0.6667, 0.5, 0.1071], ["Si", 0.8333, 0.8333, 0.1071], ["Si", 0.6667, 1.0, 0.1071], ["Si", 0.8333, 0.3333, 0.1071], ["Si", 0.0, 0.6667, 0.1071], ["Si", 0.0, 0.1667, 0.1071], ["C", 0.1667, 0.6667, 0.1205], ["C", 0.3333, 0.0, 0.1205], ["C", 0.1667, 0.1667, 0.1205], ["C", 0.3333, 0.5, 0.1205], ["C", 0.5, 0.8333, 0.1205], ["C", 0.5, 0.3333, 0.1205], ["C", 0.6667, 0.6667, 0.1205], ["C", 0.8333, 0.0, 0.1205], ["C", 0.6667, 0.1667, 0.1205], ["C", 0.8333, 0.5, 0.1205], ["C", 0.0, 0.8333, 0.1205], ["C", 0.0, 0.3333, 0.1205], ["Si", 0.1667, 0.6667, 0.1607], ["Si", 0.3333, 0.0, 0.1607], ["Si", 0.1667, 0.1667, 0.1607], ["Si", 0.3333, 0.5, 0.1607], ["Si", 0.5, 0.8333, 0.1607], ["Si", 0.5, 0.3333, 0.1607], ["Si", 0.6667, 0.6667, 0.1607], ["Si", 0.8333, 0.0, 0.1607], ["Si", 0.6667, 0.1667, 0.1607], ["Si", 0.8333, 0.5, 0.1607], ["Si", 0.0, 0.8333, 0.1607], ["Si", 0.0, 0.3333, 0.1607], ["C", 1.0, 0.5, 0.1739], ["C", 0.1667, 0.8333, 0.1739], ["C", 0.0, 0.0, 0.1739], ["C", 0.1667, 0.3333, 0.1739], ["C", 0.3333, 0.6667, 0.1739], ["C", 0.3333, 0.1667, 0.1739], ["C", 0.5, 0.5, 0.1739], ["C", 0.6667, 0.8333, 0.1739], ["C", 0.5, 1.0, 0.1739], ["C", 0.6667, 0.3333, 0.1739], ["C", 0.8333, 0.6667, 0.1739], ["C", 0.8333, 0.1667, 0.1739], ["Si", 1.0, 0.5, 0.2142], ["Si", 0.1667, 0.8333, 0.2142], ["Si", 0.0, 0.0, 0.2142], ["Si", 0.1667, 0.3333, 0.2142], ["Si", 0.3333, 0.6667, 0.2142], ["Si", 0.3333, 0.1667, 0.2142], ["Si", 0.5, 0.5, 0.2142], ["Si", 0.6667, 0.8333, 0.2142], ["Si", 0.5, 1.0, 0.2142], ["Si", 0.6667, 0.3333, 0.2142], ["Si", 0.8333, 0.6667, 0.2142], ["Si", 0.8333, 0.1667, 0.2142], ["C", 0.1667, 0.6667, 0.2276], ["C", 0.3333, 0.0, 0.2276], ["C", 0.1667, 0.1667, 0.2276], ["C", 0.3333, 0.5, 0.2276], ["C", 0.5, 0.8333, 0.2276], ["C", 0.5, 0.3333, 0.2276], ["C", 0.6667, 0.6667, 0.2276], ["C", 0.8333, 0.0, 0.2276], ["C", 0.6667, 0.1667, 0.2276], ["C", 0.8333, 0.5, 0.2276], ["C", 0.0, 0.8333, 0.2276], ["C", 0.0, 0.3333, 0.2276], ["H", 0.1667, 0.6667, 0.2504], ["H", 0.3333, 0.0, 0.2504], ["H", 0.1667, 0.1667, 0.2504], ["H", 0.3333, 0.5, 0.2504], ["H", 0.5, 0.8333, 0.2504], ["H", 0.5, 0.3333, 0.2504], ["H", 0.6667, 0.6667, 0.2504], ["H", 0.8333, 0.0, 0.2504], ["H", 0.6667, 0.1667, 0.2504], ["H", 0.8333, 0.5, 0.2504], ["H", 0.0, 0.8333, 0.2504], ["H", 0.0, 0.3333, 0.2504], ["N", 0.3972, 0.7163, 0.8061], ["O", 0.083, 0.0402, 0.7912], ["Tb", 0.5478, 0.9358, 0.7851], ["Y", 0.8852, 0.9387, 0.639], ["O", 0.2924, 0.8608, 0.8558], ["Tb", 0.4578, 0.0765, 0.8705], ["O", 0.4934, 0.5068, 0.9649], ["O", 0.0162, 0.8644, 0.8431], ["N", 0.0485, 0.5487, 0.8533], ["O", 0.9732, 0.4692, 0.7331], ["O", 0.6939, 0.2033, 0.8676], ["Y", 0.1181, 0.4057, 0.7103], ["O", 0.0506, 0.2119, 0.7328], ["N", 0.8477, 0.1334, 0.6222], ["Y", 0.6618, 0.0596, 0.6585], ["O", 0.0044, 0.5065, 0.9627], ["O", 0.6675, 0.8307, 0.6165], ["N", 0.6337, 0.3199, 0.7482], ["O", 0.8156, 0.5574, 0.6791], ["O", 0.85, 0.591, 0.8911], ["Y", 0.5383, 0.2934, 0.8008], ["Tb", 0.8605, 0.0084, 0.942], ["O", 0.4348, 0.1209, 0.9148], ["Tb", 0.2267, 0.6382, 0.7699], ["Y", 0.6617, 0.1568, 0.935], ["O", 0.249, 0.4287, 0.8437], ["N", 0.3687, 0.1715, 0.8391], ["O", 0.4373, 0.0631, 0.7871], ["Tb", 0.4593, 0.1043, 0.7341], ["N", 0.3222, 0.5437, 0.7361], ["Y", 0.1921, 0.2619, 0.7699], ["O", 0.5658, 0.5416, 0.9075], ["O", 0.5026, 0.5055, 0.6193], ["O", 0.8134, 0.1582, 0.9669], ["O", 0.8432, 0.7089, 0.6171], ["Y", 0.8228, 0.072, 0.7172], ["Y", 0.1454, 0.095, 0.7014], ["O", 0.3593, 0.1474, 0.6823], ["O", 0.1424, 0.8205, 0.9188], ["Y", 0.7162, 0.6866, 0.8763], ["Y", 0.5536, 0.6296, 0.8088], ["O", 0.6845, 0.8358, 0.8473], ["Tb", 0.5199, 0.6788, 0.9353], ["Tb", 0.7794, 0.3748, 0.7047], ["O", 0.9361, 0.9251, 0.725], ["N", 0.8933, 0.2665, 0.6845], ["Y", 0.2236, 0.2345, 0.8617], ["Y", 0.1844, 0.04, 0.9323], ["Y", 0.3017, 0.6545, 0.8537], ["Y", 0.0705, 0.7507, 0.8742], ["Y", 0.7725, 0.0449, 0.8785], ["Y", 0.8584, 0.5593, 0.9383], ["Y", 0.917, 0.799, 0.7618], ["Y", 0.5013, 0.6962, 0.6466], ["Tb", 0.1489, 0.4587, 0.9343], ["O", 0.4082, 0.8145, 0.6726], ["Y", 0.7909, 0.7363, 0.6955], ["N", 0.3305, 0.1516, 0.6206], ["Tb", 0.7912, 0.4321, 0.854], ["O", 0.2476, 0.2389, 0.9071], ["O", 0.5272, 0.5905, 0.6875], ["O", 0.9745, 0.1474, 0.8481], ["O", 0.3367, 0.171, 0.9656], ["O", 0.1045, 0.7726, 0.7783], ["O", 0.1613, 0.8204, 0.6169], ["O", 0.8345, 0.689, 0.9662], ["N", 0.0275, 0.9974, 0.9645], ["O", 0.4891, 0.9947, 0.9645], ["O", 0.7223, 0.6411, 0.7376], ["Tb", 0.4694, 0.754, 0.7115], ["O", 0.619, 0.1039, 0.7031], ["O", 0.3103, 0.2037, 0.7385], ["O", 0.0793, 0.3925, 0.7856], ["N", 0.9784, 0.4896, 0.6211], ["O", 0.8786, 0.1948, 0.9135], ["O", 0.7501, 0.0896, 0.7613], ["O", 0.6694, 0.8406, 0.9654], ["O", 0.1777, 0.2903, 0.6762], ["O", 0.1649, 0.328, 0.9651], ["Y", 0.0169, 0.3291, 0.6433], ["O", 0.7507, 0.8029, 0.7896], ["Y", 0.8978, 0.9481, 0.8223], ["Y", 0.0267, 0.3602, 0.8298], ["N", 0.7299, 0.9035, 0.6763], ["O", 0.3325, 0.6562, 0.6176], ["O", 0.444, 0.4226, 0.7831], ["O", 0.1902, 0.3278, 0.6174], ["Y", 0.2178, 0.9472, 0.811], ["Tb", 0.3524, 0.8395, 0.9289], ["Tb", 0.8405, 0.3222, 0.7681], ["O", 0.658, 0.5301, 0.8376], ["O", 0.5699, 0.9448, 0.9076], ["O", 0.3203, 0.6392, 0.9035], ["N", 0.6707, 0.352, 0.958], ["Y", 0.2998, 0.9752, 0.6496], ["O", 0.4217, 0.86, 0.7472], ["Y", 0.4693, 0.3399, 0.9335], ["O", 0.5037, 0.0043, 0.6207], ["Y", 0.9752, 0.6658, 0.6457], ["Y", 0.5009, 0.4575, 0.7352], ["Y", 0.3588, 0.3213, 0.6489], ["N", 0.3225, 0.6597, 0.9604], ["N", 0.0381, 0.8975, 0.6668], ["O", 0.8328, 0.8919, 0.9015], ["O", 0.774, 0.3364, 0.8113]]}, "definitions": "The barrier for holes is the channel's valence edge less the insulator's, and that for electrons is the insulator's conduction edge less the channel's. By our own rule, the glass's valence edge passes over one filled level for every 20 anions, which in oxides usually puts it 0.2 to 0.7 eV under the highest, and with nitrogen can put it further. Its conduction edge passes over up to as many empty levels that are spread over fewer than ten atoms.", "run_times": ["r²SCAN and HSE06 on the channel's crystal in our DFT code (8 atoms): 8 s on 16 vCPUs (Intel Xeon).", "melt, quench and vibrations of the glass with PET-MAD, 6 runs (97 atoms): 1,461 to 2,241 s each on 4 vCPUs (AMD EPYC).", "r²SCAN relaxation of the glass in our DFT code, 6 runs (97 atoms): 212 to 545 s each on 16 vCPUs (Intel Xeon).", "levels of the glass in our DFT code, once with HSE06 and twice with dielectric-dependent PBE0, 6 runs (97 atoms): 328 to 853 s each on 16 vCPUs (Intel Xeon).", "melt and quench of the insulator on the channel with PET-MAD, 10 runs (273 atoms): 645 to 2,312 s each on 16 vCPUs (AMD EPYC, Intel Xeon).", "r²SCAN relaxation of the stack in our DFT code, 10 runs (369 atoms): 229 to 642 s each on 16 vCPUs (Intel Xeon)."]}